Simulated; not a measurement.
{"material": "amorphous SiO₂/largely crystalline HfO₂ with an oxide layer of 50% Nb and 50% P", "family": "dipole layers between amorphous silica and largely crystalline hafnia", "design": {"dopant": "P", "codopant": "Nb", "share": 50}, "added_cations_1e14_per_cm2": {"Nb": 3.63, "P": 3.63}, "method": "Learned potentials made this structure. NEP89 quenched the two films, and PET-MAD relaxed them, and then, with every mass set to 25 u, melted the middle of the stack at 5000 K, held it at 3200 K for 4.5 ps, cooled it to 1400 K in 9 ps and then to 100 K, and relaxed it. r²SCAN at 500 eV (PAW, Γ point, dipole correction) then relaxed it for up to 12 steps, towards 0.12 eV/Å. Atoms tagged 0 stayed where the potentials put them, and those tagged 2 moved as one body. The undoped stacks' and crystalline oxides' values were calculated beforehand in the DFT code, with the same PAW files. A threshold shift is the vacuum step of a blank, which is the same stack with a layer of HfO₂, less this stack's. In trials with P alone, no chain of bonds joined the silica to the hafnia in 3 of 16 cells. The shift of such a cell is that of two separate faces with the oxide between them, and not of a bonded gate stack.", "check_against_measurements": "This method missed its check: for six elements, differences between mean shifts were 0.32 V off, where 0.25 was allowed and predicting no change gives 0.44. That supports a large change's direction, and not its size. The other quantities are unchecked. No measured shift was compared for Nb. No measured shift was compared for P.", "limits": "There is no silicon channel, gate metal or fixed charge, and the layer was put at the interface by hand. The potentials have no explicit long-range electrostatics. PET-MAD's energies favour large dipoles more than r²SCAN's do, so it probably exaggerates differences between layers. The slab's free faces can set its gap. The melt's height is fixed by an assumed volume for each oxide, which the added thickness mostly repeats.", "note": "This is one small glass. Its step scatters from glass to glass by 0.6 to 1.2 V, depending on the layer, so only the mean of many is a prediction. A state's shares are as the DFT code divides it among the atoms, and another division would give other shares.", "zero_of_the_shifts": "The blank only adds HfO₂ to HfO₂, which should shift nothing, yet its vacuum step lies 0.26 ± 0.05 V from that of the stack with no layer, for an unknown cause. So the zero of these shifts is unsure by about that much, and those from the blank were mostly more negative than the measured ones.", "threshold_shift_of_all_cells_V": {"mean": -0.368, "standard_error": 0.099, "cells": 125, "mean_from_the_stack_with_no_layer": -0.098}, "r2SCAN": {"vacuum_step_hafnia_less_silica_eV": -1.342, "slab_gap_eV": 3.512, "highest_filled_state_shares": {"Si": 0.0, "O": 0.95, "Hf": 0.05, "Nb": 0.0, "P": 0.0}, "lowest_empty_state_shares": {"Si": 0.0, "O": 0.32, "Hf": 0.03, "Nb": 0.63, "P": 0.02}, "threshold_shift_V": -0.285, "largest_force_left_eV_per_angstrom": 0.1, "dopants": {"Nb": {"effective_coordination_number": 4.43, "oxygen_bond_angstrom": 1.9, "share_of_its_oxygens_on_Si": 0.11, "share_of_its_oxygens_on_Hf": 0.68}, "P": {"effective_coordination_number": 3.97, "oxygen_bond_angstrom": 1.532, "share_of_its_oxygens_on_Si": 0.12, "share_of_its_oxygens_on_Hf": 0.62}}, "Si_O_Si_bridges": 45, "oxygens_on_one_Si": 6, "O_O_bonds": 0}, "structure_from_the_learned_potentials": {"cell_angstrom": [10.5, 10.5, 30.0], "elements": "Si Si O O Si O O Si O Si Si Si O O O O Si Si O O O O Si O O O O O Si O Si O O O O O Si O Si O Si O O O O O O O O O Si O Si Si Si Si O Si O O O O O Si Si O O O O O O Si O O O O O O Hf O O O O O Hf O O Hf O Hf O O Hf O O O Hf Hf O Hf Hf O O Hf O O O O Hf Hf O Hf Hf Hf O O O O Hf O O O O O O O Hf O Hf Hf O O Hf O O O O Hf Hf Hf O Hf O O O Nb P Nb O O O O O P O Nb O O P O O O P O O O O O O O O Nb", "tags": "1001111011100101110100101010010110101001110001111110100011100001001110101122122121122222211111211212222112122221212111122211111121222121212111221111111111111111111111111111", "positions_angstrom": [[5.596, 2.142, 12.017], [10.06, 7.42, 6.261], [2.42, 7.739, 7.4], [3.534, 7.809, 9.637], [9.495, 0.349, 12.455], [0.736, 3.531, 9.423], [6.339, 5.368, 10.166], [6.4, 3.985, 6.808], [5.872, 9.74, 10.659], [2.508, 1.717, 11.961], [9.097, 3.243, 11.766], [7.18, 6.887, 5.955], [9.618, 8.591, 7.313], [4.117, 1.521, 12.016], [2.889, 2.609, 8.324], [0.801, 9.336, 9.733], [1.2, 4.226, 10.825], [7.702, 4.746, 9.53], [6.654, 5.325, 5.865], [1.842, 5.704, 10.609], [2.307, 5.9, 5.604], [6.117, 7.909, 5.224], [5.062, 4.91, 11.011], [0.992, 3.598, 6.798], [4.145, 4.114, 9.954], [8.722, 7.001, 5.395], [10.106, 7.544, 11.178], [6.251, 1.048, 8.372], [8.091, 9.01, 7.678], [5.535, 3.782, 12.099], [3.432, 8.661, 8.25], [2.04, 0.876, 10.636], [8.502, 5.976, 12.529], [0.709, 1.144, 8.245], [8.228, 3.52, 10.423], [4.889, 4.062, 7.377], [8.715, 6.77, 11.169], [2.571, 5.163, 8.078], [4.986, 8.916, 5.849], [2.107, 8.026, 11.723], [1.588, 0.159, 9.238], [8.096, 10.104, 12.144], [0.806, 8.001, 5.357], [0.138, 6.085, 7.022], [6.625, 2.439, 6.226], [6.531, 1.589, 10.807], [0.224, 9.823, 12.244], [7.45, 7.772, 11.116], [10.376, 4.249, 11.737], [8.754, 5.952, 9.753], [2.924, 6.909, 10.859], [2.778, 10.134, 8.242], [0.701, 8.68, 11.221], [1.266, 2.675, 8.133], [3.678, 4.028, 8.444], [6.469, 0.862, 6.747], [4.207, 6.175, 11.563], [6.875, 9.089, 11.767], [9.609, 1.69, 11.569], [7.447, 4.266, 8.007], [7.717, 10.283, 6.691], [4.834, 8.659, 7.456], [3.55, 8.438, 5.163], [6.682, 0.31, 9.732], [1.484, 5.181, 6.852], [7.299, 7.582, 7.441], [2.224, 3.28, 11.665], [7.888, 9.775, 9.151], [9.769, 0.819, 13.982], [5.354, 0.035, 5.822], [6.095, 6.53, 13.749], [2.321, 7.546, 5.785], [2.38, 4.324, 21.188], [8.295, 3.409, 13.149], [3.642, 4.348, 24.786], [6.087, 7.842, 24.834], [7.894, 0.722, 21.185], [6.407, 6.09, 23.022], [7.524, 0.842, 23.302], [9.936, 9.533, 18.841], [3.686, 6.087, 22.826], [10.085, 0.052, 16.371], [2.426, 0.857, 21.095], [8.941, 9.59, 22.825], [7.524, 4.341, 23.308], [8.895, 7.842, 24.783], [3.641, 0.843, 24.777], [2.275, 7.839, 23.304], [6.082, 0.838, 24.827], [1.403, 2.638, 20.454], [5.079, 8.637, 17.703], [1.696, 4.666, 16.61], [8.695, 2.472, 20.713], [5.578, 6.602, 19.914], [8.888, 0.844, 24.778], [2.338, 9.52, 18.835], [9.262, 9.457, 20.706], [10.189, 6.09, 24.411], [10.339, 1.374, 20.451], [2.275, 4.341, 23.308], [4.94, 9.588, 24.405], [6.406, 2.592, 23.019], [1.161, 9.591, 23.024], [7.598, 5.082, 14.035], [6.231, 1.695, 13.462], [6.086, 4.337, 24.837], [2.787, 7.844, 21.158], [8.934, 2.595, 22.825], [4.938, 6.088, 24.413], [2.272, 0.842, 23.306], [3.685, 2.598, 22.827], [9.58, 5.86, 20.858], [7.527, 7.84, 23.307], [6.285, 8.303, 19.244], [1.156, 6.089, 23.016], [10.336, 3.97, 20.663], [8.474, 5.883, 19.247], [10.259, 7.71, 20.952], [8.25, 9.46, 16.468], [8.893, 4.348, 24.783], [3.688, 9.588, 22.821], [1.155, 2.59, 23.016], [2.478, 8.025, 16.598], [7.29, 0.266, 17.804], [4.949, 9.612, 20.196], [4.58, 0.863, 17.799], [0.731, 9.103, 17.435], [7.631, 8.342, 20.855], [10.188, 9.589, 24.413], [3.84, 5.741, 20.789], [0.837, 7.838, 24.833], [0.831, 0.842, 24.835], [4.937, 2.59, 24.412], [5.046, 4.242, 20.547], [0.836, 4.338, 24.834], [7.81, 4.417, 21.192], [3.644, 7.841, 24.776], [6.603, 4.75, 19.481], [10.186, 2.591, 24.41], [9.033, 6.409, 17.275], [4.894, 0.327, 15.084], [3.976, 9.542, 16.445], [6.411, 9.589, 23.014], [8.934, 6.092, 22.825], [9.77, 8.107, 16.303], [2.396, 6.312, 17.368], [6.219, 1.016, 14.834], [6.147, 1.724, 17.818], [7.797, 8.062, 17.9], [1.865, 1.336, 13.448], [4.618, 8.202, 15.003], [5.359, 3.749, 17.755], [6.009, 4.507, 15.36], [5.553, 4.931, 16.723], [6.392, 2.101, 15.942], [3.164, 9.595, 20.51], [0.614, 2.619, 16.05], [1.428, 2.936, 18.431], [0.724, 3.635, 17.24], [5.994, 8.92, 13.116], [2.035, 10.429, 16.049], [8.699, 5.581, 15.53], [5.953, 7.914, 14.329], [6.676, 5.689, 17.492], [7.129, 8.179, 15.272], [7.28, 2.748, 19.187], [4.234, 5.711, 16.672], [7.443, 0.154, 14.966], [9.919, 4.269, 17.605], [0.588, 6.817, 17.906], [2.927, 6.07, 19.05], [0.787, 1.001, 15.083]]}, "structure_after_r2SCAN": {"cell_angstrom": [10.5, 10.5, 30.0], "elements": "Si Si O O Si O O Si O Si Si Si O O O O Si Si O O O O Si O O O O O Si O Si O O O O O Si O Si O Si O O O O O O O O O Si O Si Si Si Si O Si O O O O O Si Si O O O O O O Si O O O O O O Hf O O O O O Hf O O Hf O Hf O O Hf O O O Hf Hf O Hf Hf O O Hf O O O O Hf Hf O Hf Hf Hf O O O O Hf O O O O O O O Hf O Hf Hf O O Hf O O O O Hf Hf Hf O Hf O O O Nb P Nb O O O O O P O Nb O O P O O O P O O O O O O O O Nb", "tags": "1001111011100101110100101010010110101001110001111110100011100001001110101122122121122222211111211212222112122221212111122211111121222121212111221111111111111111111111111111", "positions_angstrom": [[5.64, 2.057, 12.017], [10.06, 7.42, 6.261], [2.42, 7.739, 7.4], [3.545, 7.774, 9.615], [9.498, 0.262, 12.395], [0.762, 3.522, 9.432], [6.433, 5.265, 10.242], [6.4, 3.985, 6.808], [5.893, 9.689, 10.599], [2.563, 1.647, 11.923], [9.158, 3.089, 11.638], [7.18, 6.887, 5.955], [9.618, 8.591, 7.313], [4.165, 1.435, 11.966], [2.889, 2.609, 8.324], [0.793, 9.315, 9.738], [1.242, 4.168, 10.848], [7.764, 4.676, 9.52], [6.654, 5.325, 5.865], [1.88, 5.648, 10.647], [2.307, 5.9, 5.604], [6.117, 7.909, 5.224], [5.106, 4.847, 11.03], [0.992, 3.598, 6.798], [4.193, 4.096, 9.938], [8.722, 7.001, 5.395], [10.18, 7.443, 11.165], [6.251, 1.048, 8.372], [8.091, 9.01, 7.678], [5.54, 3.696, 12.121], [3.432, 8.661, 8.25], [2.059, 0.838, 10.606], [8.5, 5.894, 12.445], [0.709, 1.144, 8.245], [8.344, 3.391, 10.275], [4.889, 4.062, 7.377], [8.777, 6.695, 11.103], [2.571, 5.163, 8.078], [4.986, 8.916, 5.849], [2.154, 7.993, 11.707], [1.572, 0.14, 9.225], [8.103, 10.01, 12.084], [0.806, 8.001, 5.357], [0.138, 6.085, 7.022], [6.625, 2.439, 6.226], [6.588, 1.546, 10.802], [0.229, 9.712, 12.277], [7.545, 7.721, 10.936], [10.41, 4.124, 11.751], [8.841, 5.859, 9.703], [2.961, 6.865, 10.845], [2.778, 10.134, 8.242], [0.735, 8.616, 11.211], [1.266, 2.675, 8.133], [3.678, 4.028, 8.444], [6.469, 0.862, 6.747], [4.254, 6.136, 11.528], [6.916, 8.978, 11.653], [9.668, 1.542, 11.429], [7.447, 4.266, 8.007], [7.717, 10.283, 6.691], [4.834, 8.659, 7.456], [3.55, 8.438, 5.163], [6.709, 0.295, 9.714], [1.484, 5.181, 6.852], [7.299, 7.582, 7.441], [2.283, 3.218, 11.662], [7.928, 9.795, 9.137], [9.736, 0.806, 13.898], [5.354, 0.035, 5.822], [6.016, 6.212, 13.603], [2.321, 7.546, 5.785], [2.553, 3.967, 20.986], [8.266, 3.222, 12.961], [3.817, 3.976, 24.583], [6.263, 7.47, 24.631], [8.057, 0.363, 20.986], [6.582, 5.718, 22.819], [7.699, 0.47, 23.098], [10.079, 9.175, 18.619], [3.862, 5.715, 22.622], [10.13, -0.332, 16.113], [2.585, 0.475, 20.898], [9.116, 9.218, 22.622], [7.7, 3.969, 23.105], [9.07, 7.471, 24.579], [3.816, 0.471, 24.574], [2.451, 7.467, 23.1], [6.258, 0.466, 24.624], [1.57, 2.272, 20.297], [5.211, 8.315, 17.507], [1.872, 4.317, 16.441], [8.863, 2.1, 20.522], [5.72, 6.256, 19.703], [9.064, 0.472, 24.575], [2.524, 9.157, 18.602], [9.44, 9.092, 20.5], [10.364, 5.718, 24.208], [10.502, 1.004, 20.247], [2.451, 3.97, 23.105], [5.116, 9.216, 24.202], [6.581, 2.22, 22.816], [1.336, 9.219, 22.82], [7.627, 4.87, 13.89], [6.28, 1.515, 13.424], [6.262, 3.965, 24.634], [2.949, 7.483, 20.955], [9.11, 2.224, 22.622], [5.113, 5.717, 24.21], [2.448, 0.47, 23.103], [3.861, 2.226, 22.624], [9.748, 5.488, 20.658], [7.702, 7.468, 23.104], [6.428, 7.957, 19.038], [1.332, 5.718, 22.813], [10.507, 3.601, 20.496], [8.619, 5.539, 19.074], [10.416, 7.345, 20.758], [8.309, 9.074, 16.264], [9.068, 3.976, 24.58], [3.864, 9.216, 22.618], [1.331, 2.219, 22.813], [2.609, 7.704, 16.38], [7.359, -0.163, 17.664], [5.106, 9.266, 20.002], [4.673, 0.546, 17.694], [0.831, 8.736, 17.182], [7.794, 8.006, 20.624], [10.363, 9.218, 24.209], [3.994, 5.391, 20.582], [1.013, 7.466, 24.63], [1.007, 0.47, 24.632], [5.113, 2.219, 24.209], [5.218, 3.897, 20.388], [1.011, 3.966, 24.63], [7.98, 4.053, 20.997], [3.82, 7.469, 24.573], [6.761, 4.396, 19.306], [10.362, 2.219, 24.207], [9.175, 6.044, 17.081], [4.931, 0.11, 14.993], [4.047, 9.279, 16.349], [6.587, 9.217, 22.811], [9.11, 5.72, 22.622], [9.854, 7.74, 16.084], [2.565, 5.996, 17.156], [6.284, 0.736, 14.742], [6.276, 1.347, 17.728], [7.918, 7.669, 17.686], [1.912, 1.188, 13.367], [4.677, 7.981, 14.856], [5.457, 3.386, 17.601], [6.121, 4.115, 15.198], [5.682, 4.549, 16.565], [6.584, 1.751, 15.886], [3.321, 9.228, 20.294], [0.695, 2.281, 15.978], [1.599, 2.623, 18.29], [0.893, 3.327, 17.113], [6.04, 8.632, 12.962], [2.088, 10.13, 15.896], [8.816, 5.221, 15.352], [5.971, 7.616, 14.162], [6.829, 5.288, 17.312], [7.203, 7.781, 15.061], [7.447, 2.398, 19.004], [4.398, 5.385, 16.491], [7.446, -0.218, 14.791], [10.1, 3.982, 17.483], [0.742, 6.493, 17.676], [3.068, 5.746, 18.846], [0.824, 0.718, 14.942]]}, "run_times": ["melt and quench of 2 cells with the learned potential PET-MAD, 64 runs (172 atoms): 2,159 to 6,848 s each on 4 vCPUs (AMD EPYC, Intel Xeon).", "r²SCAN relaxation, 127 runs (172 atoms): 137 to 785 s each on 16 vCPUs (AMD EPYC, Intel Xeon).", "HSE06 single point, 4 runs (172 atoms): 536 to 922 s each on 16 vCPUs (AMD EPYC, Intel Xeon)."]}